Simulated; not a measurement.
{"formula": "Pu5S6", "space_group": "C2/m", "property": "relaxed structure and formation energy", "method": {"name": "r²SCAN", "program": "dft", "known_error": "On compounds of Pa to Cm in our tests, with or without rVV10, it missed over 50 measured formation enthalpies by 0.07 to 0.08 eV per atom and 147 volumes by 2.2% on average."}, "notes": ["A learned potential took the relaxation's first steps, and DFT finished it. No distortion of lower symmetry was looked for, except any that an order of spins or orbitals brings, so the crystal may be unstable against one.", "The values with spin–orbit coupling rest on a further run, with no atom moved and the spins started along c. All the others leave it out. With Pa to Cm we haven't tested the coupling's effect on the formation energy against measurement, and it can differ much between functionals and between programs.", "The hull is built from a list of measured and predicted phases of these elements, in the same method. Most of those were relaxed by a learned potential and then loosely by DFT, which in a few left the potential's cell as it was.", "In our tests the cohesive energies of Th to Cm missed by up to 1 eV per atom.", "The density takes Pu's mass number as 244.", "The states at the Fermi level are averaged over about 0.1 eV.", "A label such as Pu1 counts that element's sites, in the structure's order.", "Our list of phases has no other structure of this formula, so none was compared.", "A partly filled 5f shell has several states in r²SCAN, and a calculation can end in one that is up to 0.1 eV per atom above the lowest, with another gap and another ranking of the magnetic orders. In our tests, r²SCAN's volumes for metals with moments on plutonium ran from 6% too small to 10% too large.", "The moments on plutonium are the spins alone, without the orbital moment, which opposes the spin and is usually as large or larger. The real moments on plutonium, and their order, may be quite different, and in many such metals they vanish. With five 5f electrons plutonium's real moment is about 1 μB at most, and with six it is zero, so a larger spin here doesn't mean a larger real moment.", "Plutonium has no stable isotope, so this crystal is radioactive.", "DFT can miss strong correlation in the 5f bands of plutonium, so the real states at the Fermi level may be quite different.", "r²SCAN can give a metal moments that are too large, or that the real one lacks, and can choose the wrong order."], "caution": "Some of these results are doubtful; see the notes after them.", "values": {"formation_energy_eV_per_atom": -2.161, "energy_above_hull_meV_per_atom": 39, "cohesive_energy_eV_per_atom": 5.24, "band_gap_eV": 0.0, "states_at_fermi_level_per_eV_per_atom": 0.44, "unenhanced_sommerfeld_coefficient_mJ_per_K2_per_mol_of_atoms": 1.03, "density_g_per_cm3": 8.56, "volume_Å3_per_atom": 24.92, "magnetic_order": "ferromagnetic", "kind_of_order_is_decided_in_this_method": true, "net_moment_μB_per_formula_unit": 27.93, "formation_energy_with_spin_orbit_eV_per_atom": -2.11, "band_gap_with_spin_orbit_eV": 0.0, "states_at_fermi_level_with_spin_orbit_per_eV_per_atom": 0.76, "dimensions_of_bonding": 3, "is_polar": false, "nearest_neighbours_Å": {"Pu–S": 2.77}, "neighbours": {"Pu1": "6 S (2 at 2.77 and 4 at 2.85 Å) [PuS₆ octahedron]", "Pu2": "6 S (2 at 2.79, 2 at 2.82 and 2 at 2.85 Å) [PuS₆ octahedron]", "Pu3": "6 S (4 at 2.82 and 2 at 2.83 Å) [PuS₆ octahedron]", "S1": "5 Pu (1 at 2.77, 2 at 2.82 and 2 at 2.83 Å)", "S2": "5 Pu (1 at 2.79, 2 at 2.82 and 2 at 2.85 Å)"}, "shortest_distances_of_other_pairs_Å": {"Pu–Pu": 3.91}, "lowest_mixture_of_other_formulas": [{"formula": "Pu3S4", "space_group": "I-43d", "share_of_atoms": 0.636, "formation_energy_eV_per_atom": -2.21, "structure_is_by_analogy": true}, {"formula": "PuS", "space_group": "R-3m", "share_of_atoms": 0.364, "formation_energy_eV_per_atom": -2.183, "structure_is_from": "the Materials Project"}], "energy_above_that_mixture_meV_per_atom": 39}, "structure": {"cell": {"a": 6.959, "b": 12.006, "c": 6.95, "beta": 109.24}, "sites": [["Pu", "2a", 0, 0, 0], ["Pu", "4g", 0, 0.337, 0], ["Pu", "4h", 0, 0.1676, 0.5], ["S", "4i", 0.2417, 0, 0.7527], ["S", "8j", 0.2429, 0.1716, 0.2451]], "relaxed_in": "r²SCAN", "before_relaxation": {"source": "a calculated one from the Alexandria database", "space_group": "C2/m", "cell": {"a": 6.898, "b": 11.905, "c": 6.878, "beta": 109.26}, "sites": [["Pu", "2a", 0, 0, 0], ["Pu", "4g", 0, 0.3385, 0], ["Pu", "4h", 0, 0.1679, 0.5], ["S", "4i", 0.2405, 0, 0.7505], ["S", "8j", 0.2422, 0.1717, 0.2433]]}}, "notes_on_the_results": {"notes": ["Through their 6 S, Pu1 and Pu2 each share edges with 10 Pu, and corners with 4 Pu (Pu–S–Pu 176 to 177°). Through its 6 S, Pu3 shares edges with 9 Pu, and corners with 6 Pu (Pu–S–Pu 176 to 177°).", "The formation energy is relative to distorted δ-Pu (not its usual form, antiferromagnetic in r²SCAN, unlike the real metal) and orthorhombic S₈.", "The relaxed crystal is itself among the listed phases, one from Alexandria.", "Spin–orbit coupling's change in the states at the Fermi level is so large that it may come from a sharp peak in the density of states, and is then unreliable."]}, "run_times": {"relaxation_and_ground_state": ["The learned potential PET-OMat, first guess at the structure, which DFT may not use (11 atoms): 9 s on 4 vCPUs (Intel Xeon).", "r²SCAN single point (11 atoms, 36 k-points, spin-polarised): 2.4 min on 4 vCPUs (Intel Xeon).", "r²SCAN single point, 33 runs (spin-polarised): from 42 s (11 atoms, 180 k-points, light settings) to 36 min (44 atoms, 36 k-points, light settings) on 16 vCPUs (Intel Xeon), summing to 3.4 h.", "r²SCAN single point (22 atoms, 90 k-points, spin-polarised, light settings): 10 min on 32 vCPUs (Intel Xeon).", "r²SCAN relaxation, 2 runs (spin-polarised): 4.8 min (11 atoms, 180 k-points, 6 steps) and 21 min (22 atoms, 80 k-points, 7 steps) on 16 vCPUs (Intel Xeon).", "r²SCAN relaxation (22 atoms, 75 k-points, spin-polarised, 5 steps): 26 min on 32 vCPUs (Intel Xeon).", "r²SCAN single point, with its SCF unconverged (22 atoms, 72 k-points, spin-polarised, light settings): 4.5 min on 16 vCPUs (Intel Xeon).", "r²SCAN single point, stopped by an error (22 atoms, 72 k-points, spin-polarised, light settings): 3.4 min on 16 vCPUs (Intel Xeon).", "r²SCAN relaxation, with its SCF unconverged (22 atoms, 75 k-points, spin-polarised): 4.1 min on 16 vCPUs (Intel Xeon).", "r²SCAN single point with band energies, 3 runs (11 atoms, 288 k-points, spin-polarised): from 1.9 min (bands at 64 k-points) to 3.9 min (bands at 244 k-points) on 16 vCPUs (Intel Xeon), summing to 8.2 min.", "r²SCAN single point with density of states (11 atoms, 84 k-points, 672-point k-mesh for the density of states, spin-polarised): 1.9 min on 16 vCPUs (Intel Xeon).", "r²SCAN+SOC single point with density of states (11 atoms, 84 k-points, 672-point k-mesh for the density of states): 8.6 min on 16 vCPUs (Intel Xeon).", "Together these used 89 vCPU-hours."]}}